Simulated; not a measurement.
{"material": "amorphous SiO₂/largely crystalline HfO₂ with an oxide layer of 50% P and 50% W", "family": "dipole layers between amorphous silica and largely crystalline hafnia", "design": {"dopant": "W", "codopant": "P", "share": 50}, "added_cations_1e14_per_cm2": {"P": 3.63, "W": 3.63}, "method": "Learned potentials made this structure. NEP89 quenched the two films, and PET-MAD relaxed them, and then, with every mass set to 25 u, melted the middle of the stack at 5000 K, held it at 3200 K for 4.5 ps, cooled it to 1400 K in 9 ps and then to 100 K, and relaxed it. r²SCAN at 500 eV (PAW, Γ point, dipole correction) then relaxed it for up to 12 steps, towards 0.12 eV/Å. Atoms tagged 0 stayed where the potentials put them, and those tagged 2 moved as one body. The undoped stacks' and crystalline oxides' values were calculated beforehand in the DFT code, with the same PAW files. A threshold shift is the vacuum step of a blank, which is the same stack with a layer of HfO₂, less this stack's. In trials with P alone, no chain of bonds joined the silica to the hafnia in 3 of 16 cells. The shift of such a cell is that of two separate faces with the oxide between them, and not of a bonded gate stack.", "check_against_measurements": "This method missed its check: for six elements, differences between mean shifts were 0.32 V off, where 0.25 was allowed and predicting no change gives 0.44. That supports a large change's direction, and not its size. The other quantities are unchecked. No measured shift was compared for P. No measured shift was compared for W.", "limits": "There is no silicon channel, gate metal or fixed charge, and the layer was put at the interface by hand. The potentials have no explicit long-range electrostatics. PET-MAD's energies favour large dipoles more than r²SCAN's do, so it probably exaggerates differences between layers. The slab's free faces can set its gap. The melt's height is fixed by an assumed volume for each oxide, which the added thickness mostly repeats.", "note": "This is one small glass. Its step scatters from glass to glass by 0.6 to 1.2 V, depending on the layer, so only the mean of many is a prediction. A state's shares are as the DFT code divides it among the atoms, and another division would give other shares.", "zero_of_the_shifts": "The blank only adds HfO₂ to HfO₂, which should shift nothing, yet its vacuum step lies 0.26 ± 0.05 V from that of the stack with no layer, for an unknown cause. So the zero of these shifts is unsure by about that much, and those from the blank were mostly more negative than the measured ones.", "threshold_shift_of_all_cells_V": {"mean": -0.335, "standard_error": 0.097, "cells": 124, "mean_from_the_stack_with_no_layer": -0.058}, "r2SCAN": {"vacuum_step_hafnia_less_silica_eV": 0.896, "slab_gap_eV": 1.724, "highest_filled_state_shares": {"O": 0.96, "Si": 0.0, "Hf": 0.04, "W": 0.0, "P": 0.0}, "lowest_empty_state_shares": {"O": 0.4, "Si": 0.02, "Hf": 0.02, "W": 0.56, "P": 0.01}, "threshold_shift_V": -2.757, "largest_force_left_eV_per_angstrom": 0.999, "dopants": {"P": {"effective_coordination_number": 3.85, "oxygen_bond_angstrom": 1.532, "share_of_its_oxygens_on_Si": 0.2, "share_of_its_oxygens_on_Hf": 0.4}, "W": {"effective_coordination_number": 4.33, "oxygen_bond_angstrom": 1.82, "share_of_its_oxygens_on_Si": 0.06, "share_of_its_oxygens_on_Hf": 0.5}}, "Si_O_Si_bridges": 46, "oxygens_on_one_Si": 4, "O_O_bonds": 0}, "structure_from_the_learned_potentials": {"cell_angstrom": [10.5, 10.5, 30.0], "elements": "O O O O Si O Si O O O O O Si O O Si Si Si O Si Si O O O Si O Si O O Si O O O Si O O O O O Si Si O O Si O O O O O Si Si O O O O O O Si Si O Si O O O Si Si O O Si O O Si O Hf Hf O O O O O O O O O O O O Hf O O Hf Hf O O O Hf Hf O O Hf O Hf Hf O Hf Hf Hf Hf O O Hf O Hf O O O O O O O O O O Hf O O O O Hf Hf Hf Hf O O O O Hf O Hf O O Hf O O O O O O W P O O W O O O O W O O O O O O P W O P O O O P O O", "tags": "010011110010000101000110111100010010000011101100100010111111000110101101212112222211122112221222111211121121112222121111211121222112122222212111111111111111111111111111111111", "positions_angstrom": [[7.958, 3.794, 7.362], [6.028, 8.394, 9.75], [5.118, 6.359, 5.062], [9.864, 5.05, 5.811], [2.89, 9.716, 9.227], [0.809, 2.849, 9.532], [3.427, 4.523, 10.673], [5.976, 10.052, 11.667], [9.252, 0.925, 7.513], [0.346, 1.408, 5.38], [4.94, 4.42, 11.207], [6.62, 9.999, 7.376], [1.799, 3.466, 8.324], [5.679, 4.941, 7.15], [5.818, 0.955, 5.203], [0.101, 7.692, 11.834], [1.825, 1.175, 6.058], [5.857, 8.44, 11.376], [1.164, 7.209, 6.269], [4.845, 2.131, 5.753], [5.746, 4.946, 5.518], [6.539, 3.654, 9.404], [6.493, 2.23, 11.505], [1.703, 10.051, 6.063], [0.906, 1.344, 10.126], [4.508, 7.769, 12.028], [8.042, 6.34, 11.471], [7.465, 4.82, 11.644], [5.318, 7.782, 7.391], [0.31, 5.913, 6.843], [3.46, 8.271, 5.717], [3.005, 6.079, 10.644], [8.858, 8.914, 8.542], [5.643, 9.071, 8.325], [2.866, 8.829, 10.54], [2.117, 8.838, 8.142], [7.311, 4.863, 5.053], [4.976, 3.59, 5.001], [1.847, 2.175, 7.346], [2.095, 8.552, 6.543], [9.381, 7.485, 9.116], [8.404, 9.581, 14.415], [7.566, 0.513, 9.683], [9.296, 1.217, 5.884], [9.489, 6.55, 12.224], [3.132, 3.876, 9.203], [4.357, 10.012, 8.643], [9.771, 6.56, 7.868], [8.251, 6.622, 9.889], [6.4, 3.652, 7.834], [5.002, 7.804, 5.791], [8.697, 2.614, 5.308], [10.117, 9.102, 12.488], [8.28, 0.032, 5.334], [10.131, 0.41, 9.852], [8.288, 0.518, 12.183], [2.636, 3.642, 11.837], [8.902, 0.043, 8.835], [7.027, 0.721, 11.212], [1.636, 7.512, 12.314], [6.719, 10.214, 5.738], [3.318, 1.574, 5.48], [5.481, 2.404, 7.264], [1.119, 1.315, 11.776], [9.22, 10.222, 13.174], [8.514, 4.124, 5.865], [2.235, 0.642, 9.562], [6.064, 8.851, 5.114], [6.397, 3.772, 10.984], [7.058, 7.531, 12.007], [1.253, 4.799, 7.575], [3.007, 7.503, 11.431], [6.261, 2.435, 23.175], [9.181, 9.672, 20.629], [7.726, 2.433, 24.568], [10.07, 8.817, 18.949], [4.349, 1.627, 19.002], [1.008, 5.935, 23.178], [1.008, 9.44, 23.175], [1.01, 2.438, 23.184], [8.984, 9.448, 22.977], [3.772, 7.689, 24.934], [7.592, 0.687, 21.28], [1.478, 2.406, 18.872], [2.334, 0.342, 20.474], [6.578, 4.181, 24.997], [3.735, 9.45, 22.978], [9.342, 1.626, 17.371], [7.579, 4.862, 17.814], [3.77, 4.187, 24.944], [5.148, 7.684, 23.468], [7.73, 5.932, 24.566], [7.319, 9.339, 19.633], [1.333, 7.688, 24.987], [8.986, 2.436, 22.985], [5.142, 0.686, 23.467], [6.376, 4.397, 19.518], [2.304, 10.09, 17.94], [7.373, 6.46, 19.899], [10.392, 0.688, 23.47], [4.916, 0.445, 21.405], [5.985, 7.848, 19.474], [3.527, 9.233, 20.969], [6.583, 7.683, 24.993], [3.51, 5.807, 20.876], [6.096, 0.573, 19.907], [7.73, 9.437, 24.564], [0.977, 4.211, 19.762], [10.186, 0.758, 21.392], [2.155, 4.485, 21.28], [2.48, 5.935, 24.564], [6.257, 9.435, 23.178], [2.479, 2.437, 24.572], [9.018, 4.187, 24.941], [10.139, 4.046, 21.256], [1.326, 0.685, 24.996], [8.789, 3.299, 16.244], [5.082, 4.526, 21.038], [0.019, 5.972, 19.387], [0.348, 0.894, 16.456], [9.017, 0.685, 24.942], [9.737, 7.775, 21.363], [2.781, 4.91, 18.957], [9.054, 5.937, 20.87], [6.575, 0.686, 24.993], [2.548, 7.579, 20.641], [3.768, 0.688, 24.94], [1.33, 4.189, 24.999], [10.395, 7.688, 23.465], [8.678, 2.278, 20.845], [1.79, 10.102, 15.999], [10.394, 4.185, 23.473], [2.063, 0.45, 13.999], [8.985, 5.938, 22.981], [9.022, 7.689, 24.934], [3.738, 5.933, 22.981], [2.479, 9.44, 24.562], [3.735, 2.44, 22.986], [5.142, 4.182, 23.472], [4.694, 9.454, 19.332], [6.259, 5.931, 23.182], [0.065, 7.442, 17.71], [5.078, 7.679, 21.27], [4.871, 6.221, 18.769], [5.594, 2.017, 15.611], [9.68, 3.561, 18.419], [7.792, 4.2, 20.882], [9.191, 1.019, 19.196], [4.206, 2.925, 16.023], [2.476, 3.902, 13.388], [3.062, 1.715, 16.653], [6.04, 8.544, 14.873], [3.436, 5.732, 17.44], [4.876, 3.994, 17.361], [1.255, 2.853, 13.721], [0.683, 8.562, 16.113], [2.14, 5.274, 13.711], [2.674, 1.074, 18.894], [7.822, 0.259, 16.781], [5.953, 8.63, 17.171], [2.811, 4.6, 16.222], [2.152, 6.948, 17.555], [9.791, 5.614, 16.855], [10.161, 0.946, 13.759], [4.936, 8.292, 15.973], [7.55, 9.186, 16.01], [3.777, 9.217, 15.8], [8.934, 4.433, 17.289], [0.067, 7.778, 10.202], [3.688, 3.251, 14.128], [6.876, 2.419, 19.412], [1.083, 1.354, 13.31], [8.575, 8.007, 16.728], [4.542, 6.831, 16.122]]}, "structure_after_r2SCAN": {"cell_angstrom": [10.5, 10.5, 30.0], "elements": "O O O O Si O Si O O O O O Si O O Si Si Si O Si Si O O O Si O Si O O Si O O O Si O O O O O Si Si O O Si O O O O O Si Si O O O O O O Si Si O Si O O O Si Si O O Si O O Si O Hf Hf O O O O O O O O O O O O Hf O O Hf Hf O O O Hf Hf O O Hf O Hf Hf O Hf Hf Hf Hf O O Hf O Hf O O O O O O O O O O Hf O O O O Hf Hf Hf Hf O O O O Hf O Hf O O Hf O O O O O O W P O O W O O O O W O O O O O O P W O P O O O P O O", "tags": "010011110010000101000110111100010010000011101100100010111111000110101101212112222211122112221222111211121121112222121111211121222112122222212111111111111111111111111111111111", "positions_angstrom": [[7.958, 3.794, 7.362], [6.048, 8.416, 9.745], [5.118, 6.359, 5.062], [9.864, 5.05, 5.811], [2.885, 9.744, 9.214], [0.761, 2.856, 9.48], [3.395, 4.592, 10.68], [5.981, 10.1, 11.643], [9.252, 0.925, 7.513], [0.346, 1.408, 5.38], [4.834, 4.196, 11.275], [6.62, 9.999, 7.376], [1.799, 3.466, 8.324], [5.679, 4.941, 7.15], [5.818, 0.955, 5.203], [0.171, 7.589, 11.798], [1.825, 1.175, 6.058], [5.897, 8.49, 11.379], [1.164, 7.209, 6.269], [4.845, 2.131, 5.753], [5.746, 4.946, 5.518], [6.481, 3.671, 9.408], [6.644, 2.233, 11.524], [1.703, 10.051, 6.063], [0.919, 1.36, 10.087], [4.549, 7.827, 12.019], [8.036, 6.353, 11.466], [7.361, 4.879, 11.624], [5.318, 7.782, 7.391], [0.31, 5.913, 6.843], [3.46, 8.271, 5.717], [3.276, 6.19, 10.44], [8.858, 8.914, 8.542], [5.643, 9.071, 8.325], [2.862, 8.914, 10.559], [2.117, 8.838, 8.142], [7.311, 4.863, 5.053], [4.976, 3.59, 5.001], [1.847, 2.175, 7.346], [2.095, 8.552, 6.543], [9.379, 7.48, 9.116], [8.725, 9.523, 14.471], [7.601, 0.521, 9.686], [9.296, 1.217, 5.884], [9.504, 6.502, 12.177], [3.097, 3.873, 9.232], [4.357, 10.012, 8.643], [9.771, 6.56, 7.868], [8.238, 6.628, 9.876], [6.4, 3.652, 7.834], [5.002, 7.804, 5.791], [8.697, 2.614, 5.308], [10.283, 9.034, 12.425], [8.28, 0.032, 5.334], [10.165, 0.39, 9.838], [8.355, 0.349, 12.172], [2.333, 4.127, 11.831], [8.921, 0.038, 8.844], [7.105, 0.709, 11.24], [1.724, 7.343, 12.182], [6.719, 10.214, 5.738], [3.318, 1.574, 5.48], [5.481, 2.404, 7.264], [1.22, 1.372, 11.694], [9.378, 10.129, 13.144], [8.514, 4.124, 5.865], [2.238, 0.682, 9.471], [6.064, 8.851, 5.114], [6.359, 3.748, 11.006], [7.111, 7.596, 11.99], [1.253, 4.799, 7.575], [3.094, 7.534, 11.343], [6.559, 2.896, 23.205], [9.484, 10.131, 20.661], [8.023, 2.894, 24.598], [10.424, 9.3, 19.0], [4.682, 2.091, 18.987], [1.306, 6.396, 23.208], [1.306, 9.901, 23.205], [1.308, 2.899, 23.215], [9.281, 9.909, 23.007], [4.07, 8.15, 24.964], [7.894, 1.141, 21.292], [1.831, 2.91, 18.805], [2.649, 0.848, 20.459], [6.876, 4.642, 25.027], [4.033, 9.91, 23.008], [9.66, 2.12, 17.356], [7.862, 5.314, 17.806], [4.068, 4.648, 24.975], [5.446, 8.144, 23.498], [8.028, 6.393, 24.597], [7.632, 9.806, 19.631], [1.631, 8.149, 25.017], [9.284, 2.897, 23.016], [5.44, 1.146, 23.497], [6.718, 4.851, 19.549], [2.656, 10.576, 17.907], [7.68, 6.912, 19.925], [10.69, 1.149, 23.5], [5.213, 0.914, 21.423], [6.299, 8.323, 19.537], [3.821, 9.724, 20.998], [6.881, 8.144, 25.023], [3.76, 6.299, 20.949], [6.397, 1.04, 19.935], [8.028, 9.898, 24.594], [1.261, 4.673, 19.754], [10.483, 1.222, 21.392], [2.44, 4.944, 21.269], [2.778, 6.396, 24.594], [6.555, 9.896, 23.208], [2.777, 2.898, 24.602], [9.316, 4.648, 24.971], [10.438, 4.509, 21.256], [1.624, 1.146, 25.026], [9.097, 3.786, 16.229], [5.348, 5.044, 20.968], [0.314, 6.442, 19.404], [0.667, 1.413, 16.414], [9.315, 1.146, 24.972], [10.019, 8.231, 21.385], [3.014, 5.456, 18.915], [9.354, 6.394, 20.91], [6.873, 1.146, 25.023], [2.834, 8.069, 20.678], [4.066, 1.149, 24.971], [1.627, 4.65, 25.029], [10.693, 8.149, 23.495], [8.983, 2.727, 20.882], [2.054, 10.559, 16.003], [10.692, 4.646, 23.503], [2.234, 0.733, 13.924], [9.283, 6.399, 23.011], [9.32, 8.15, 24.964], [4.035, 6.394, 23.011], [2.777, 9.901, 24.592], [4.033, 2.901, 23.016], [5.44, 4.643, 23.502], [4.999, 9.916, 19.364], [6.557, 6.392, 23.212], [0.364, 7.918, 17.772], [5.372, 8.154, 21.299], [5.182, 6.79, 18.693], [5.718, 3.141, 15.119], [9.986, 4.049, 18.408], [8.082, 4.653, 20.934], [9.481, 1.505, 19.168], [4.288, 3.623, 15.913], [2.082, 4.201, 13.415], [3.45, 2.185, 16.546], [6.321, 9.023, 14.845], [3.764, 6.29, 17.474], [5.007, 4.495, 17.379], [1.023, 2.97, 13.562], [0.904, 9.059, 16.155], [1.44, 5.4, 13.864], [3.008, 1.556, 18.877], [8.201, 0.713, 16.607], [6.175, 9.236, 17.138], [3.171, 5.318, 16.048], [2.476, 7.512, 17.569], [10.074, 6.101, 16.857], [10.277, 0.896, 13.665], [5.198, 8.834, 15.916], [7.836, 9.563, 16.086], [4.037, 9.738, 15.684], [9.228, 4.913, 17.28], [0.096, 7.718, 10.164], [3.357, 3.683, 14.077], [7.182, 2.884, 19.427], [1.137, 1.466, 13.23], [8.774, 8.434, 16.978], [4.838, 7.376, 16.091]]}, "run_times": ["melt and quench of 2 cells with the learned potential PET-MAD, 64 runs (174 atoms): 2,220 to 6,675 s each on 4 vCPUs (AMD EPYC, Intel Xeon).", "r²SCAN relaxation, 128 runs (174 atoms): 137 to 687 s each on 16 vCPUs (AMD EPYC, Intel Xeon).", "HSE06 single point, 4 runs (174 atoms): 412 to 804 s each on 16 vCPUs (AMD EPYC, Intel Xeon)."]}